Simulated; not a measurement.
{"formula": "CaPbGa4O8", "space_group": "Imm2", "property": "effective masses", "method": {"name": "r²SCAN without spin–orbit coupling or phonons, as the bare bands' conductivity masses, averaged over each edge's carriers at 300 K", "program": "The DFT code and BoltzTraP2 26.3.1", "known_error": "Without spin–orbit coupling, masses in compounds of Tl, Pb, Bi, Po or At can be far off, and in our tests on two lead chalcogenides were about four times the measured ones or more."}, "notes": ["A carrier's mass is the harmonic mean over directions.", "The distance to the next band is the least at one k-point, among the states within 0.1 eV of the edge.", "Spin–orbit coupling on its heavy atoms can change the masses markedly.", "Coordinates of k are in the reciprocal axes of the conventional cell.", "The remaining notes are on the crystal's structure and ground state.", "The gap in r²SCAN is typically 20 to 30% too narrow, by our tests.", "With spin–orbit coupling a gap in r²SCAN is usually too narrow, so it needn't be nearer the real one than the gap without."], "structure": {"cell": {"a": 8.076, "b": 9.166, "c": 5.16}, "sites": [["Ca", "2a", 0, 0, 0], ["Pb", "2b", 0, 0.5, 0.4796], ["Ga", "8e", 0.2121, 0.1674, 0.472], ["O", "4c", 0.3109, 0, 0.341], ["O", "4d", 0, 0.1688, 0.3453], ["O", "8e", 0.2054, 0.1639, 0.8281]], "relaxed_in": "r²SCAN", "starting_structure": "a calculated one, made by putting other elements into a structure from the Materials Project or the Crystallography Open Database and relaxing it with the learned potential PET-OMat"}, "values": {"electron_mass_mₑ": 1.3, "electron_masses_by_direction_mₑ": {"along b": 0.9, "along c": 1.2, "along a": 2.3}, "electron_density_of_states_mass_mₑ": 1.9, "effective_density_of_conduction_states_at_300_K_per_cm3": 6.6e+19, "conduction_bottom_at": "zone-boundary point k = (0.5, 0.5, 0)", "distance_to_the_next_conduction_band_eV": 0.98, "hole_mass_mₑ": 2.4, "hole_masses_by_direction_mₑ": {"along a": 1.8, "along c": 2.8, "along b": 2.9}, "hole_density_of_states_mass_mₑ": 3.4, "effective_density_of_valence_states_at_300_K_per_cm3": 1.6e+20, "valence_top_at": "zone-boundary point k = (0.5, 0.5, 0)", "distance_to_the_next_valence_band_eV": 0.15}, "ground_state": {"method": "r²SCAN", "program": "dft", "energy_above_hull_meV_per_atom": 19, "magnetic_order": "none"}, "run_times": {"this_property": ["r²SCAN single point with band energies (14 atoms, 45 k-points, bands at 54 k-points): 32 s on 4 vCPUs (Intel Xeon).", "r²SCAN single point with band energies, 4 runs (14 atoms, 45 k-points): from 24 s (bands at 245 k-points) to 38 s (bands at 320 k-points) on 16 vCPUs (Intel Xeon), summing to 2.0 min.", "BoltzTraP2, band interpolation and Boltzmann transport (14 atoms, 5 bands, 534 irreducible k-points): 5 s on 4 vCPUs (AMD EPYC).", "Together these used 34 vCPU-minutes."]}}